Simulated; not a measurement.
{"formula": "KCuCl2F", "space_group": "I4/mcm", "property": "effective masses", "method": {"name": "r²SCAN without spin–orbit coupling or phonons, as the bare bands' conductivity masses, averaged over each edge's carriers at 300 K", "program": "The DFT code and BoltzTraP2 26.3.1", "known_error": "We have no test on magnets, whose masses depend strongly on the functional."}, "notes": ["A carrier's mass is the harmonic mean over directions.", "The distance to the next band is the least at one k-point, among the states within 0.1 eV of the edge.", "The moments are held in their order, which a real crystal may have lost at 300 K. Another order, even of nearly the same energy, can halve or double a heavy mass.", "The remaining notes are on the crystal's structure and ground state.", "r²SCAN can choose the wrong magnetic order, or give one to a crystal that really has none."], "caution": "Some of these results are doubtful; see the notes after them.", "structure": {"cell": {"a": 7.227, "c": 7.713}, "sites": [["K", "4a", 0, 0, 0.25], ["Cu", "4d", 0, 0.5, 0], ["Cl", "8h", 0.2211, 0.7211, 0], ["F", "4b", 0, 0.5, 0.25]], "relaxed_in": "r²SCAN", "starting_structure": "a calculated one, made by putting other elements into a structure from the Materials Project or the Crystallography Open Database and relaxing it with the learned potential PET-OMat"}, "values": {"electron_mass_mₑ": 2.6, "electron_masses_by_direction_mₑ": {"in the ab plane": 5.9, "along c": 1.2}, "electron_density_of_states_mass_mₑ": 7.9, "effective_density_of_conduction_states_at_300_K_per_cm3": 5.6e+20, "distance_to_the_next_conduction_band_of_its_spin_eV": 0.0, "hole_mass_mₑ": 1.1, "hole_masses_by_direction_mₑ": {"in the ab plane": 0.76, "along c": 6.7}, "hole_density_of_states_mass_mₑ": 1.4, "effective_density_of_valence_states_at_300_K_per_cm3": 4e+19, "distance_to_the_next_valence_band_of_its_spin_eV": 0.47}, "ground_state": {"method": "r²SCAN", "program": "dft", "energy_above_hull_meV_per_atom": 21, "magnetic_order": "antiferromagnetic"}, "notes_on_the_results": {"notes": ["The gap of these bands, 1.02 eV, is well under HSE06's, 3.25, but HSE06 can overstate the gaps of such compounds, so either may be the nearer.", "The magnetic cell is twice as large as the crystal's primitive cell. That folds the bands, so the next band can be the same one, brought from another wavevector.", "The remaining notes are on the crystal's structure and ground state.", "Without a U, the gap in r²SCAN of a compound with moments on an open d shell can be several times too narrow."]}, "run_times": {"this_property": ["r²SCAN single point with band energies, 7 runs (20 atoms, 5×5×5 k-mesh, spin-polarised): from 6 s (bands at 14 k-points) to 90 s (bands at 320 k-points) on 16 vCPUs, summing to 3.4 min.", "BoltzTraP2, band interpolation and Boltzmann transport (20 atoms, 8 bands, 373 irreducible k-points): 6 s on 4 vCPUs (AMD EPYC).", "Together these used 55 vCPU-minutes."]}}